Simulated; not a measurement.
{"material": "amorphous SiO₂/largely crystalline HfO₂ with an oxide layer of 75% Al and 25% Po", "family": "dipole layers between amorphous silica and largely crystalline hafnia", "design": {"dopant": "Po", "codopant": "Al", "share": 75}, "added_cations_1e14_per_cm2": {"Al": 5.44, "Po": 1.81}, "method": "Learned potentials made this structure. NEP89 quenched the two films, and PET-MAD relaxed them, and then, with every mass set to 25 u, melted the middle of the stack at 5000 K, held it at 3200 K for 4.5 ps, cooled it to 1400 K in 9 ps and then to 100 K, and relaxed it. r²SCAN at 500 eV (PAW, Γ point, dipole correction) then relaxed it for up to 12 steps, towards 0.12 eV/Å. Atoms tagged 0 stayed where the potentials put them, and those tagged 2 moved as one body. The undoped stacks' and crystalline oxides' values were calculated beforehand in the DFT code, with the same PAW files. A threshold shift is the vacuum step of a blank, which is the same stack with a layer of HfO₂, less this stack's.", "check_against_measurements": "This method missed its check: for six elements, differences between mean shifts were 0.32 V off, where 0.25 was allowed and predicting no change gives 0.44. That supports a large change's direction, and not its size. The other quantities are unchecked. Measured with Al alone, in other stacks: +40 mV for each 10¹⁴/cm² (Suarez-Segovia et al., IEEE Electron Device Letters), and +0.12 V for 0.56 nm of its oxide (Zheng et al., IEEE Transactions on Electron Devices, 2022). No measured shift was compared for Po.", "limits": "There is no silicon channel, gate metal or fixed charge, and the layer was put at the interface by hand. The potentials have no explicit long-range electrostatics. PET-MAD's energies favour large dipoles more than r²SCAN's do, so it probably exaggerates differences between layers. The slab's free faces can set its gap. The melt's height is fixed by an assumed volume for each oxide, which the added thickness mostly repeats.", "note": "This is one small glass. Its step scatters from glass to glass by 0.6 to 1.2 V, depending on the layer, so only the mean of many is a prediction. A state's shares are as the DFT code divides it among the atoms, and another division would give other shares.", "zero_of_the_shifts": "The blank only adds HfO₂ to HfO₂, which should shift nothing, yet its vacuum step lies 0.26 ± 0.05 V from that of the stack with no layer, for an unknown cause. So the zero of these shifts is unsure by about that much, and those from the blank were mostly more negative than the measured ones.", "threshold_shift_of_all_cells_V": {"mean": -0.368, "standard_error": 0.079, "cells": 126, "mean_from_the_stack_with_no_layer": -0.106}, "r2SCAN": {"vacuum_step_hafnia_less_silica_eV": 0.369, "slab_gap_eV": 2.201, "highest_filled_state_shares": {"O": 0.95, "Si": 0.0, "Hf": 0.05, "Al": 0.0, "Po": 0.0}, "lowest_empty_state_shares": {"O": 0.47, "Si": 0.02, "Hf": 0.0, "Al": 0.01, "Po": 0.49}, "threshold_shift_V": -2.014, "largest_force_left_eV_per_angstrom": 0.095, "dopants": {"Al": {"effective_coordination_number": 4.29, "oxygen_bond_angstrom": 1.81, "share_of_its_oxygens_on_Si": 0.33, "share_of_its_oxygens_on_Hf": 0.57}, "Po": {"effective_coordination_number": 3.25, "oxygen_bond_angstrom": 2.036, "share_of_its_oxygens_on_Si": 0.57, "share_of_its_oxygens_on_Hf": 0.0}}, "Si_O_Si_bridges": 42, "oxygens_on_one_Si": 12, "O_O_bonds": 0}, "structure_from_the_learned_potentials": {"cell_angstrom": [10.5, 10.5, 29.0], "elements": "O O O O O O Si Si Si O O O Si O Si Si Si Si O O O O O Si O O O Si O O Si O O O Si O O O Si O O Si O O O O O Si Si O Si O O O O O Si O O Si O Si O Si Si Si O O Si O O O O Hf Hf O Hf Hf O O Hf O O O Hf O O O O O O O Hf O Hf O O O O O Hf Hf O O O Hf Hf Hf O Hf O Hf O O O Hf O Hf O O O O O Hf O O O O O Hf O O Hf O Hf O O O Hf O O Hf Hf O O O O O O Al Al Al O O O Po O Po Al O Al O Al O O", "tags": "110011000000110100011000011101011011011011000001000010111000010101010111122221121222212121222121212221222112111121121212212111122212111111112212111111111111111111111", "positions_angstrom": [[0.886, 5.25, 12.005], [3.039, 5.813, 10.691], [2.245, 6.961, 6.092], [9.739, 0.756, 5.305], [1.691, 1.324, 11.435], [7.399, 10.318, 10.022], [4.377, 3.445, 6.873], [8.325, 4.834, 6.654], [2.793, 5.748, 7.02], [3.972, 4.904, 6.241], [1.731, 2.239, 8.944], [9.006, 8.667, 5.633], [8.495, 10.062, 13.776], [5.722, 9.177, 12.496], [6.05, 4.673, 8.882], [8.41, 0.76, 10.92], [5.438, 9.182, 6.71], [8.047, 7.608, 6.43], [8.058, 1.578, 7.076], [9.03, 6.246, 12.753], [4.401, 7.994, 10.504], [2.16, 9.079, 7.843], [0.265, 2.458, 6.882], [9.608, 6.411, 8.665], [4.755, 3.789, 8.434], [6.948, 3.98, 10.032], [0.4, 7.817, 13.52], [0.917, 1.136, 10.0], [3.973, 8.956, 6.034], [9.163, 3.947, 11.486], [6.451, 1.424, 6.954], [9.773, 1.341, 10.206], [7.026, 3.156, 15.195], [10.213, 9.863, 7.512], [9.843, 5.395, 11.627], [2.959, 3.572, 11.828], [1.187, 9.284, 5.435], [5.562, 6.043, 9.572], [2.153, 2.736, 15.476], [9.506, 5.06, 7.766], [9.507, 6.186, 10.242], [2.515, 5.116, 12.032], [5.422, 9.258, 8.353], [1.712, 4.614, 7.492], [3.032, 2.526, 6.76], [6.487, 8.022, 6.303], [5.645, 2.652, 6.242], [4.047, 6.61, 9.765], [9.346, 2.083, 6.216], [3.34, 6.514, 8.333], [2.411, 8.58, 6.307], [6.914, 4.845, 7.501], [8.813, 10.282, 12.19], [8.411, 7.38, 8.039], [0.891, 9.975, 9.758], [7.532, 1.965, 11.55], [2.638, 2.163, 12.511], [0.404, 7.352, 8.436], [8.251, 6.157, 5.717], [1.647, 2.975, 7.514], [6.047, 0.08, 6.15], [4.373, 9.25, 11.524], [5.942, 1.275, 8.487], [7.566, 3.593, 11.488], [10.173, 9.781, 5.892], [5.872, 10.446, 9.385], [8.738, 3.546, 5.732], [4.727, 0.014, 10.541], [0.667, 8.96, 8.456], [5.171, 2.455, 18.562], [3.063, 9.068, 12.407], [7.293, 0.502, 14.344], [3.869, 4.867, 17.635], [1.997, 4.447, 22.162], [8.994, 4.441, 22.168], [0.245, 0.305, 21.871], [0.25, 7.03, 23.264], [7.033, 8.092, 19.466], [5.422, 9.682, 20.024], [7.248, 5.556, 21.884], [5.65, 0.472, 18.373], [7.248, 0.307, 21.877], [5.499, 5.886, 23.695], [0.229, 3.027, 21.68], [3.746, 1.777, 23.263], [5.201, 7.138, 19.298], [1.995, 0.637, 23.68], [4.116, 9.751, 17.741], [5.494, 3.075, 23.648], [1.97, 9.5, 20.018], [2.005, 8.33, 23.627], [3.764, 8.279, 21.675], [0.241, 1.778, 23.262], [5.258, 4.953, 15.282], [3.755, 7.032, 23.263], [8.892, 4.174, 20.029], [9.001, 8.328, 23.64], [8.072, 6.799, 18.475], [2.001, 5.89, 23.686], [1.988, 3.077, 23.63], [5.5, 9.692, 22.159], [0.576, 8.302, 19.141], [8.997, 0.632, 23.688], [3.75, 0.307, 21.869], [5.505, 8.328, 23.638], [7.038, 3.385, 19.497], [3.668, 8.532, 19.409], [5.5, 4.441, 22.171], [0.014, 6.472, 15.784], [3.74, 5.317, 19.537], [2.019, 4.227, 19.963], [5.002, 0.88, 14.619], [5.492, 0.632, 23.686], [9.032, 1.071, 16.652], [2.22, 8.115, 17.65], [7.244, 1.778, 23.27], [10.309, 1.554, 19.266], [8.996, 9.691, 22.161], [3.819, 2.352, 15.626], [9.003, 5.885, 23.692], [3.754, 3.028, 21.682], [10.49, 9.662, 17.674], [3.752, 5.554, 21.878], [8.978, 0.28, 18.602], [1.663, 9.663, 15.474], [5.537, 4.54, 20.128], [2.52, 6.866, 19.708], [8.988, 3.075, 23.646], [7.242, 3.025, 21.685], [1.998, 9.696, 22.155], [7.401, 1.433, 19.189], [0.246, 5.553, 21.878], [1.753, 6.135, 16.744], [5.909, 6.665, 13.787], [0.184, 3.428, 19.437], [1.252, 1.706, 16.311], [7.098, 4.224, 17.657], [9.107, 9.199, 19.92], [9.018, 5.602, 17.213], [0.272, 6.505, 18.244], [0.244, 8.278, 21.678], [7.252, 7.032, 23.27], [5.288, 3.557, 16.807], [7.254, 8.276, 21.68], [4.277, 9.759, 15.122], [8.173, 8.417, 13.921], [6.051, 1.248, 16.461], [6.87, 4.367, 12.707], [3.289, 7.171, 15.661], [6.88, 4.788, 14.456], [3.177, 8.95, 16.311], [7.658, 1.632, 15.755], [9.86, 10.329, 14.6], [8.211, 5.789, 15.222], [3.969, 1.352, 12.965], [1.27, 9.577, 13.427], [1.789, 2.412, 13.883], [6.974, 7.52, 12.368], [4.271, 6.213, 14.543], [10.131, 4.053, 17.633], [9.532, 6.88, 14.356], [1.968, 4.306, 15.846], [0.235, 0.266, 16.225], [3.181, 5.757, 13.31], [7.176, 9.58, 18.09]]}, "structure_after_r2SCAN": {"cell_angstrom": [10.5, 10.5, 29.0], "elements": "O O O O O O Si Si Si O O O Si O Si Si Si Si O O O O O Si O O O Si O O Si O O O Si O O O Si O O Si O O O O O Si Si O Si O O O O O Si O O Si O Si O Si Si Si O O Si O O O O Hf Hf O Hf Hf O O Hf O O O Hf O O O O O O O Hf O Hf O O O O O Hf Hf O O O Hf Hf Hf O Hf O Hf O O O Hf O Hf O O O O O Hf O O O O O Hf O O Hf O Hf O O O Hf O O Hf Hf O O O O O O Al Al Al O O O Po O Po Al O Al O Al O O", "tags": "110011000000110100011000011101011011011011000001000010111000010101010111122221121222212121222121212221222112111121121212212111122212111111112212111111111111111111111", "positions_angstrom": [[0.845, 5.195, 11.905], [3.045, 5.74, 10.653], [2.245, 6.961, 6.092], [9.739, 0.756, 5.305], [1.614, 1.287, 11.406], [7.368, 10.278, 9.994], [4.377, 3.445, 6.873], [8.325, 4.834, 6.654], [2.793, 5.748, 7.02], [3.972, 4.904, 6.241], [1.731, 2.239, 8.944], [9.006, 8.667, 5.633], [8.421, 10.006, 13.69], [5.652, 9.175, 12.465], [6.05, 4.673, 8.882], [8.386, 0.73, 10.872], [5.438, 9.182, 6.71], [8.047, 7.608, 6.43], [8.058, 1.578, 7.076], [8.953, 6.17, 12.701], [4.403, 7.955, 10.519], [2.16, 9.079, 7.843], [0.265, 2.458, 6.882], [9.608, 6.411, 8.665], [4.755, 3.789, 8.434], [6.956, 3.938, 9.981], [0.306, 7.744, 13.453], [0.88, 1.125, 9.971], [3.973, 8.956, 6.034], [9.136, 3.888, 11.438], [6.451, 1.424, 6.954], [9.73, 1.318, 10.123], [6.935, 3.045, 15.075], [10.213, 9.863, 7.512], [9.792, 5.348, 11.594], [2.906, 3.51, 11.808], [1.187, 9.284, 5.435], [5.569, 6.036, 9.574], [2.04, 2.617, 15.42], [9.506, 5.06, 7.766], [9.461, 6.172, 10.224], [2.467, 5.054, 11.983], [5.422, 9.258, 8.353], [1.712, 4.614, 7.492], [3.032, 2.526, 6.76], [6.487, 8.022, 6.303], [5.645, 2.652, 6.242], [4.046, 6.585, 9.769], [9.346, 2.083, 6.216], [3.34, 6.514, 8.333], [2.411, 8.58, 6.307], [6.914, 4.845, 7.501], [8.81, 10.248, 12.118], [8.411, 7.38, 8.039], [0.872, 9.96, 9.75], [7.498, 1.923, 11.5], [2.574, 2.098, 12.478], [0.404, 7.352, 8.436], [8.251, 6.157, 5.717], [1.647, 2.975, 7.514], [6.047, 0.08, 6.15], [4.301, 9.253, 11.499], [5.942, 1.275, 8.487], [7.538, 3.55, 11.449], [10.173, 9.781, 5.892], [5.846, 10.445, 9.383], [8.738, 3.546, 5.732], [4.672, -0.001, 10.498], [0.667, 8.96, 8.456], [4.999, 2.327, 18.432], [2.948, 9.072, 12.304], [7.208, 0.425, 14.231], [3.697, 4.778, 17.526], [1.808, 4.309, 22.027], [8.805, 4.302, 22.033], [0.056, 0.167, 21.735], [0.062, 6.892, 23.128], [6.845, 7.955, 19.349], [5.237, 9.559, 19.892], [7.059, 5.418, 21.748], [5.487, 0.341, 18.27], [7.059, 0.169, 21.742], [5.311, 5.748, 23.559], [0.041, 2.889, 21.544], [3.558, 1.639, 23.128], [5.016, 7.008, 19.19], [1.806, 0.499, 23.545], [3.961, 9.624, 17.612], [5.305, 2.937, 23.513], [1.791, 9.369, 19.886], [1.816, 8.192, 23.491], [3.575, 8.141, 21.54], [0.053, 1.64, 23.127], [5.16, 4.855, 15.182], [3.566, 6.894, 23.128], [8.721, 4.043, 19.889], [8.812, 8.189, 23.505], [7.893, 6.671, 18.373], [1.812, 5.752, 23.551], [1.8, 2.939, 23.494], [5.312, 9.554, 22.024], [0.383, 8.169, 19.081], [8.808, 0.494, 23.553], [3.561, 0.169, 21.733], [5.316, 8.19, 23.503], [6.885, 3.244, 19.396], [3.484, 8.398, 19.282], [5.311, 4.303, 22.036], [-0.069, 6.322, 15.691], [3.564, 5.18, 19.455], [1.847, 4.088, 19.807], [4.905, 0.75, 14.555], [5.303, 0.494, 23.551], [8.893, 0.941, 16.546], [2.053, 7.999, 17.552], [7.056, 1.64, 23.135], [10.127, 1.406, 19.13], [8.807, 9.553, 22.026], [3.703, 2.239, 15.544], [8.814, 5.747, 23.557], [3.566, 2.89, 21.547], [10.318, 9.52, 17.564], [3.563, 5.416, 21.743], [8.795, 0.126, 18.484], [1.536, 9.546, 15.398], [5.369, 4.397, 19.988], [2.327, 6.722, 19.56], [8.799, 2.937, 23.511], [7.054, 2.887, 21.55], [1.81, 9.558, 22.02], [7.232, 1.299, 19.055], [0.058, 5.415, 21.742], [1.643, 6.01, 16.733], [5.776, 6.648, 13.715], [0.015, 3.27, 19.328], [1.148, 1.571, 16.244], [6.946, 4.093, 17.543], [8.929, 9.053, 19.795], [8.886, 5.478, 17.132], [0.094, 6.376, 18.148], [0.056, 8.14, 21.542], [7.064, 6.894, 23.135], [5.116, 3.48, 16.745], [7.065, 8.138, 21.545], [4.117, 9.648, 15.003], [8.072, 8.372, 13.81], [5.939, 1.106, 16.352], [6.811, 4.339, 12.632], [3.183, 7.065, 15.611], [6.788, 4.678, 14.402], [3.04, 8.825, 16.228], [7.533, 1.542, 15.669], [9.791, 10.256, 14.504], [8.088, 5.719, 15.134], [3.899, 1.272, 12.885], [1.163, 9.488, 13.395], [1.684, 2.292, 13.822], [6.837, 7.499, 12.354], [4.176, 6.136, 14.504], [9.976, 3.911, 17.516], [9.448, 6.77, 14.303], [1.845, 4.18, 15.763], [0.103, 0.156, 16.174], [3.084, 5.713, 13.265], [6.997, 9.44, 17.968]]}, "run_times": ["melt and quench of 2 cells with the learned potential PET-MAD, 64 runs (165 atoms): 3,810 to 7,407 s each on 4 vCPUs (AMD EPYC).", "r²SCAN relaxation, 127 runs (165 atoms): 298 to 1,766 s each on 16 vCPUs (AMD EPYC, Intel Xeon).", "HSE06 single point, 4 runs (165 atoms): 636 to 881 s each on 16 vCPUs (AMD EPYC, Intel Xeon)."]}